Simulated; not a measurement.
{"formula": "Ge2VF8", "space_group": "P-1", "property": "effective masses", "method": {"name": "r²SCAN+U+rVV10 without spin–orbit coupling or phonons, as the bare bands' conductivity masses, averaged over each edge's carriers at 300 K", "program": "The DFT code and BoltzTraP2 26.3.1"}, "notes": ["A carrier's mass is the harmonic mean over directions.", "The distance to the next band is the least at one k-point, among the states within 0.1 eV of the edge.", "The moments are held in their order, which a real crystal may have lost at 300 K. Another order, even of nearly the same energy, can halve or double a heavy mass.", "Values are capped at 50 mₑ. A heavier mass is only rough, and the interpolation's noise can make it far too light.", "These masses can depend strongly on the U, and with the same U two codes differed by a quarter in one of our tests. Real carriers in such a crystal may hop as small polarons, which are left out.", "The remaining notes are on the crystal's structure and ground state.", "In our tests on five chlorides and bromides, the gap in r²SCAN with a U was up to 1.5 eV too narrow. We have tested no fluoride, whose gap may be several eV too narrow.", "r²SCAN+U+rVV10 can choose the wrong magnetic order, or give one to a crystal that really has none.", "A U can give moments to a compound with one d electron that really has none, as it does the metal SrVO₃, and VO₂, whose ions really pair."], "caution": "Some of these results are doubtful; see the notes after them.", "values": {"electron_mass_mₑ": "over 50", "electron_masses_by_direction_mₑ": {"at 4° from a": 37, "at 18° from c": "over 50", "normal to the ac plane": "over 50"}, "electron_density_of_states_mass_mₑ": 21, "effective_density_of_conduction_states_at_300_K_per_cm3": 2.4e+21, "distance_to_the_next_conduction_band_of_its_spin_eV": 0.02, "hole_mass_mₑ": 1.6, "hole_masses_by_direction_mₑ": {"at 17° from [110]": 0.76, "at 18° from [1−11]": 2.4, "at 10° from [011]": 7.3}, "hole_density_of_states_mass_mₑ": 2.1, "effective_density_of_valence_states_at_300_K_per_cm3": 7.4e+19, "distance_to_the_next_valence_band_of_its_spin_eV": 0.16}, "structure": {"cell": {"a": 4.808, "b": 5.284, "c": 7.198, "alpha": 109.69, "beta": 104.24, "gamma": 97.15}, "sites": [["Ge", "2i", 0.228, 0.6832, 0.3668], ["V", "1a", 0, 0, 0], ["F", "2i", 0.1865, 0.9331, 0.8144], ["F", "2i", 0.2243, 0.7986, 0.1329], ["F", "2i", 0.2871, 0.335, 0.1695], ["F", "2i", 0.3755, 0.2146, 0.5376]], "relaxed_in": "r²SCAN+U+rVV10 (U = 1 eV on V)", "starting_structure": "a calculated one from the Alexandria database"}, "ground_state": {"method": "r²SCAN+U+rVV10", "program": "dft", "energy_above_hull_meV_per_atom": 121, "magnetic_order": "antiferromagnetic", "kind_of_order_is_decided_in_this_method": false}, "notes_on_the_results": {"notes": ["Electrons: 36.9 mₑ at 4° from a, 180 at 18° from c and over 1500 normal to the ac plane, with a harmonic mean of 90. Their density-of-states mass, with all bands and valleys, is 21.0 mₑ. At the edge's own wavevector, the next band of its spin lies 0.12 eV higher. Among the states within 0.1 eV of the edge, that vertical distance falls to about 0.02 eV.", "The magnetic cell is twice as large as the crystal's primitive cell. That folds the bands, so the next band can be the same one, brought from another wavevector.", "The remaining notes are on the crystal's structure and ground state.", "The crystal's relaxation began in space group C2/m with 11 atoms in the primitive cell, and didn't keep that symmetry.", "The magnetic order is undecided, since the lowest states are too close to rank with confidence."], "on_the_method": {"known_error": "We have no test on magnets or on bands as narrow as its electrons', whose masses depend strongly on the functional and the U, and whose real carriers often hop as small polarons."}}, "run_times": {"this_property": ["r²SCAN+U+rVV10 single point with band energies, 6 runs (22 atoms, 140 k-points, spin-polarised): from 15 s (bands at 1 k-point) to 60 s (bands at 271 k-points) on 16 vCPUs (AMD EPYC), summing to 4.2 min.", "BoltzTraP2, band interpolation and Boltzmann transport (22 atoms, 10 bands, 619 irreducible k-points): 11 s on 4 vCPUs (Intel Xeon).", "Together these used 67 vCPU-minutes."]}}